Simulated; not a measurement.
{"formula": "IrPdBi6", "space_group": "R-3", "property": "electric field gradients and quadrupole couplings", "method": {"name": "r²SCAN+rVV10", "program": "our DFT code", "known_error": "These runs use's own PAW data, which differ from the ground state's."}, "notes": ["Spin–orbit coupling is left out, which can move the gradients at and beside Ir and Bi. In our tests it moved some heavy elements' by next to nothing, and Bi's in Bi₂Se₃ by over half."], "caution": "Some of these results are doubtful; see the notes after them.", "structure": {"cell": {"a": 6.671, "c": 17.061}, "sites": [["Ir", "3a", 0, 0, 0], ["Pd", "3b", 0, 0, 0.5], ["Bi", "18f", 0.0231, 0.3077, 0.7562]], "relaxed_in": "r²SCAN+rVV10", "starting_structure": "a calculated one from the Alexandria database"}, "values": {"sites": {"Ir": {"Vzz_1e21_V_per_m2": -4.79, "asymmetry": 0.0, "isotope": "191Ir", "quadrupole_coupling_size_MHz": 94.6, "highest_NQR_line_MHz": 47.3}, "Pd": {"Vzz_1e21_V_per_m2": 1.76, "asymmetry": 0.0, "isotope": "105Pd", "quadrupole_coupling_size_MHz": 28.1, "highest_NQR_line_MHz": 8.42}, "Bi": {"Vzz_1e21_V_per_m2": -36.2, "asymmetry": 0.59, "Vzz_axis": "at 18° to its shortest bond (to Ir)", "isotope": "209Bi", "quadrupole_coupling_size_MHz": 370, "highest_NQR_line_MHz": 59.9}}}, "ground_state": {"method": "r²SCAN+rVV10", "program": "our DFT code", "energy_above_hull_meV_per_atom": 115, "magnetic_order": "none"}, "notes_on_the_results": {"notes": ["The gradients are for atoms at rest. Vzz is the tensor's principal value of largest size. A coupling is the size of eQVzz/h, for the isotope's tabulated quadrupole moment Q (Stone, IAEA, INDC(NDS)-0833, 2021, and for Bi arXiv:2503.19488).", "By Löwdin's projections in our DFT code, Bi's p orbital along the axis of Vzz holds 1.11 electrons, and the two across it 0.99 each on average. These counts move charge from anions to cations, so they compare only between sites with like neighbours, and to about 0.03 electron. In our tests an imbalance of under 0.2 electron followed the gradient poorly.", "The gradient at Pd is what is left of large parts that cancel. In our repeats of gradients over 0.3 × 10²¹ V/m² that passed our other checks, our DFT code's and VASP's sizes differed by over a quarter at 3 of 36 sites of Pd.", "The gradient at Ir is less sure than the known error says.", "At Ir and Pd, a coarser mesh of k-points may change the gradient by up to a quarter, or by 0.04 × 10²¹ V/m² where it is small.", "The remaining notes are on the crystal's structure and ground state.", "Spin–orbit coupling takes the ground state's density of states at the Fermi level from 0.51 to 0.64 per eV per atom."]}, "run_times": {"this_property": ["Our DFT code, r²SCAN+rVV10 single point with electric field gradients (8 atoms, 12×12×12 k-mesh): 4.7 min on 4 vCPUs (Intel Xeon).", "Our DFT code, r²SCAN+rVV10 single point with electric field gradients on a coarser k-mesh as a check (8 atoms, 10×10×10 k-mesh): 74 s on 4 vCPUs (Intel Xeon).", "Our DFT code, r²SCAN+rVV10 single point (8 atoms, 432 k-points): 13 s on 16 vCPUs (Intel Xeon).", "Together these used 27 vCPU-minutes."]}}